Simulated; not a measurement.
{"formula": "Ti4Mo2Si3C3", "space_group": "C2/c", "property": "orbital make-up of the electronic states", "method": {"name": "r²SCAN, with Löwdin's projections of the states", "program": "our DFT code", "known_error": "In our tests on 61 crystals, our DFT code and VASP agreed within 0.05 eV on a centre and 1 point on a share nine times in ten, but another choice of orbitals often changes a share by 10 to 60% of itself, and typically moves a centre by 0.1 eV, or by 0.3 for an early metal's d and 0.7 for a metal's p."}, "notes": ["Our DFT code projects the states on free atoms' orbitals, made orthogonal by Löwdin's method, and our own script averages over energy, so counts and shares are approximate.", "A shell's centre is the mean energy of the middle 80% of its filled states, over all its element's atoms, and its marks are the means around their 10% and 90% points. Its count includes its share of the bonds, so a formally empty shell has one too.", "Energies are from the Fermi level, and states are counted down to −17 eV. A shell may have gaps between its marks, so its centre is a mean and needn't be a level. Weight in a distant band can pull a mark far out, and the centre too.", "Densities of states are of both spins, and are converged to about 5%, except beside narrow peaks and in dips. Those at the Fermi level are averaged over about 0.1 eV, so beside a steep edge they take in its tail.", "The rest of the states lies in shells that aren't named, such as most elements' outer s, or in no orbital, as between the atoms. Most metals' empty p shells aren't projected on, so their neighbours' counts and shares take in part of that weight."], "structure": {"cell": {"a": 9.102, "b": 5.271, "c": 13.102, "beta": 103.47}, "sites": [["Ti", "8f", 0.1149, 0.0821, 0.0959], ["Ti", "8f", 0.2176, 0.0843, 0.4042], ["Mo", "8f", 0.0553, 0.4151, 0.9116], ["Si", "4e", 0, 0.8829, 0.25], ["Si", "8f", 0.1499, 0.4345, 0.2504], ["C", "4c", 0.25, 0.25, 0], ["C", "8f", 0.0856, 0.2432, 0.4999]], "relaxed_in": "r²SCAN", "starting_structure": "a calculated one from the Open Quantum Materials Database"}, "values": {"filled_shells": {"Ti 3d": {"electrons_per_atom": 2.9, "centre_eV": -2.87, "lower_mark_eV": -7.2, "upper_mark_eV": -0.5}, "Mo 4d": {"electrons_per_atom": 5.2, "centre_eV": -3.66, "lower_mark_eV": null, "upper_mark_eV": -0.7}, "Si 3p": {"electrons_per_atom": 2.8, "centre_eV": -3.75, "lower_mark_eV": null, "upper_mark_eV": -1.6}, "C 2p": {"electrons_per_atom": 3.2, "centre_eV": -4.4, "lower_mark_eV": -5.9, "upper_mark_eV": -2.6}}, "states_at_the_fermi_level_per_eV_per_atom": 0.47, "mean_states_per_eV_per_atom_in_ranges_from_the_fermi_level": {"−1.5 to 0 eV": 0.36, "−0.3 to 0 eV": 0.45, "0 to 0.3 eV": 0.47, "0 to 1.5 eV": 0.56}, "shares_at_the_fermi_level_percent": {"Ti 3d": 51, "Mo 4d": 30, "Si 3p": 10, "C 2p": 4, "the rest": 5}, "states_at_the_fermi_level_per_eV_per_atom_of_its_element": {"Ti 3d": 0.71, "Mo 4d": 0.84, "Si 3p": 0.19, "C 2p": 0.072}}, "ground_state": {"method": "r²SCAN", "program": "our DFT code", "energy_above_hull_meV_per_atom": 122, "magnetic_order": "none"}, "notes_on_the_results": {"notes": ["Part of Mo 4d lies far down, among the s bands, which pull its lower mark down to −8.1 eV, so that isn't given as a value.", "Part of Si 3p lies far down, among the s bands, which pull its lower mark down to −7.9 eV, so that isn't given as a value.", "Within 1.5 eV of the Fermi level the density of states, per eV and atom and averaged over about 0.1 eV, is highest (0.75) at +1.35 eV. Within 1.5 eV of the Fermi level it is lowest (0.30) at −0.70 eV."]}, "run_times": {"this_property": ["Our DFT code, r²SCAN single point with density of states (24 atoms, 8×8×8 k-mesh, 15×15×15 k-mesh for the density of states): 8.2 min on 16 vCPUs (Intel Xeon)."]}}